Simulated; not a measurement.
{"formula": "CaSe", "space_group": "Fm-3m", "property": "surface energy and band edges", "of": {"face": "(2 1 0)", "termination": "half a plane of CaSe, with CaSe at 1.32 Å beneath it as cut"}, "method": {"name": "r²SCAN+rVV10 on a slab, with HSE06 for the band edges that are marked so", "program": "dft", "known_error": "In our tests on ten faces, ionisation energies were on average 0.4 eV off in HSE06 and 0.8 in r²SCAN, and up to 1.1 and 1.7 too low (MgO), and seven faces' affinities 0.3 and 0.4 eV off on average, and up to 0.9 and 1.2; the surface energy is untested."}, "notes": ["The band edges are the crystal's own, and leave out the face's states in the gap.", "The cut leaves half of one plane on each side, and a face that ends in a whole plane can have very different values.", "The cut breaks 15.4 Ca–Se (2.95 Å) bonds per nm², for the two new faces together.", "The slab is bare and stoichiometric. A learned potential (PET-OMat) chose its cut and starting positions, from which r²SCAN+rVV10 relaxed it, with its middle held. A reconstruction may have been missed.", "The remaining notes are on the crystal's structure and ground state.", "The gap in r²SCAN+rVV10 is typically 20 to 30% too narrow, by our tests."], "values": {"surface_energy_J_per_m2": 0.86, "ionisation_energy_eV": 5.03, "electron_affinity_eV": 2.58, "ionisation_energy_hse06_eV": 5.28, "electron_affinity_hse06_eV": 2.31, "gap_at_face_eV": 2.33, "filled_surface_states_above_valence_top_eV": 0.12, "tensile_surface_stress_averaged_over_directions_N_per_m": 0.6, "outer_atoms_move_out_from_slab_middle_A": {"Ca": -0.13, "Se": 0.07}}, "measured": ["Measured on CaSe (Fm-3m): electron affinity 2.32 eV (temperature dependence of conductivity and thermionic emission)."], "structure": {"cell": {"a": 5.908}, "sites": [["Ca", "4a", 0, 0, 0], ["Se", "4b", 0.5, 0.5, 0.5]], "relaxed_in": "r²SCAN+rVV10", "starting_structure": "a measured one from the Crystallography Open Database", "slab": {"atoms": 64, "thickness_A": 21.1, "surface_cell": {"a": 5.91, "b": 13.21, "gamma": 90.0}}}, "ground_state": {"method": "r²SCAN+rVV10", "program": "dft", "energy_above_hull_meV_per_atom": 0, "magnetic_order": "none"}, "notes_on_the_results": {"notes": ["Another cut of this face gives 0.84 J/m²."]}, "run_times": {"this_property": ["The learned potential PET-OMat, first guess at the structure, which DFT may not use (2 atoms): 11 s on 4 vCPUs (AMD EPYC).", "The learned potential PET-OMat, screening and relaxations of candidate slabs, 3 runs (at most 128 atoms): from 19 s (1 face) to 71 s (7 faces) on 16 vCPUs (AMD EPYC), summing to 2.0 min.", "r²SCAN+rVV10 relaxation in a fixed cell, 3 runs (cell with vacuum): from 7 s (10 atoms, 16 k-points, 3 steps) to 16 s (14 atoms, 12 k-points, 5 steps) on 4 vCPUs (AMD EPYC), summing to 31 s.", "r²SCAN+rVV10 relaxation in a fixed cell, 7 runs (cell with vacuum): from 15 s (20 atoms, 12 k-points, 5 steps) to 77 s (64 atoms, 6 k-points, 4 steps) on 16 vCPUs, summing to 4.3 min.", "r²SCAN+rVV10 single point, 13 runs: from 3 s (2 atoms, 225 k-points) to 20 s (20 atoms, 20 k-points, cell with vacuum) on 4 vCPUs, summing to 1.8 min.", "r²SCAN+rVV10 single point, 7 runs (cell with vacuum): from 17 s (24 atoms, 16 k-points) to 83 s (64 atoms, 8 k-points) on 16 vCPUs (Intel Xeon), summing to 4.2 min.", "r²SCAN+rVV10 single point with band energies, 5 runs (cell with vacuum): from 14 s (14 atoms, 25 k-points, bands at 23 k-points) to 3.9 min (64 atoms, 8 k-points, bands at 18 k-points) on 16 vCPUs (Intel Xeon), summing to 8.3 min.", "r²SCAN+rVV10 single point with band energies, 2 runs (2 atoms, bands at 1 k-point): 3 s (6×6×6 k-mesh) and 3 s (5×5×5 k-mesh) on 4 vCPUs (AMD EPYC).", "HSE06 single point, 6 runs: from 6 s (2 atoms, 6×6×6 k-mesh) to 5.0 min (48 atoms, 3 k-points, cell with vacuum) on 16 vCPUs, summing to 7.4 min.", "Together these used 7.2 vCPU-hours.", "These runs were for 5 cuts of its faces together."]}}